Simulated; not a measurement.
{"formula": "Rb3Rh2Br9", "space_group": "P6_3/mmc", "property": "spin–orbit splittings at the band edges", "method": {"name": "r²SCAN with spin–orbit coupling", "program": "dft", "known_error": "In our tests on 11 semiconductors with no atom heavier than tellurium, r²SCAN's split-off energies were typically 5% under the measured ones (in Carrier and Wei, arXiv:cond-mat/0403409), while its gaps are usually too narrow, and its spin splittings have had only one test against measurement (Sakano et al., arXiv:1205.3005)."}, "notes": ["The bands, and so the gap, were made self-consistent with spin–orbit coupling, with no atom moved.", "The crystal has an inversion, which with time reversal keeps every level twofold, so no band's spins are split.", "The remaining notes are on the crystal's structure and ground state.", "In our tests on compounds of Rh, Ir, Pd, Pt or Au with oxygen or a halogen, the gap in r²SCAN+rVV10 was typically 30 to 50% narrower than HSE06's, which may itself be too wide."], "structure": {"cell": {"a": 7.25, "c": 18.469}, "sites": [["Rb", "2b", 0, 0, 0.25], ["Rb", "4f", "1/3", "2/3", 0.0687], ["Rh", "4f", "1/3", "2/3", 0.6637], ["Br", "6h", 0.5087, 0.0174, 0.25], ["Br", "12k", 0.172, 0.344, 0.589]], "relaxed_in": "r²SCAN+rVV10", "starting_structure": "a guess, made by putting other elements into another crystal's structure, and relaxing or resizing it with learned potentials"}, "values": {"r²SCAN_gap_without_the_coupling_eV": 1.41, "r²SCAN_gap_with_the_coupling_eV": 1.31, "valence_top_at": "M", "conduction_bottom_at": "M", "valence_spin_splitting_meV": 0, "valence_spin_splitting_coefficient_α_eV_Å": 0, "conduction_spin_splitting_meV": 0, "conduction_spin_splitting_coefficient_α_eV_Å": 0}, "ground_state": {"method": "r²SCAN+rVV10", "program": "dft", "energy_above_hull_meV_per_atom": 0, "magnetic_order": "none"}, "notes_on_the_results": {"notes": ["Without the coupling, neither edge is a threefold level that lies clear of the other bands, so no split-off energy is given."]}, "run_times": {"this_property": ["r²SCAN single point, 2 runs (28 atoms): 42 s (32 k-points) and 68 s (50 k-points) on 4 vCPUs (Intel Xeon).", "r²SCAN single point with band energies, 2 runs (28 atoms, 32 k-points): 13 s (bands at 5 k-points) and 16 s (bands at 27 k-points) on 16 vCPUs (Intel Xeon).", "r²SCAN+SOC single point with band energies (28 atoms, 32 k-points, with a search for the band edges over many further k-points): 33 s on 16 vCPUs (Intel Xeon).", "Together these used 24 vCPU-minutes."]}}